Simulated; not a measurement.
{"formula": "C13H9BrF5N", "space_group": "Pc", "property": "relaxed structure and formation energy", "method": {"name": "r²SCAN+rVV10", "program": "dft", "known_error": "On molecular and organic crystals with hydrogen in our tests, none with a Hubbard U, it put 14 formation energies 0.1 eV per atom below their measured enthalpies, and made volumes 5% too small, on average. Its competing phases and elements may have used any of our builds. Put on one zero, their energies agreed within 0.13 meV per atom in nine of ten, but about one magnetic run in fifty ended in another state."}, "notes": ["The hull is built from a list of measured and predicted phases of these elements, in the same method. Most of those were relaxed by a learned potential and then loosely by DFT, which in a few left the potential's cell as it was.", "The formation energy leaves out zero-point energy, which matters with so much hydrogen, and in our tests those of compounds rich in N–H bonds lay 0.06 to 0.19 eV per atom below their measured enthalpies.", "The cohesive energy is relative to free atoms, and not to free molecules.", "An organic compound can lie far above the hull and still keep, since its bonds change only over high barriers.", "The groups are judged by their atoms' distances, and leave out bonds to metals.", "A label such as C1 counts that element's sites, in the structure's order.", "The formation energy is relative to graphite, H₂ molecules, N₂ molecules, solid Br₂ and F₂ molecules.", "Our list of phases has no other structure of this formula, so none was compared.", "In a crystal of molecules, the gap in r²SCAN+rVV10 was typically 35 to 45% narrower than by G₀W₀ in our tests."], "structure": {"cell": {"a": 11.246, "b": 7.647, "c": 7.74, "beta": 100.54}, "sites": [["C", "2a", 0, 0.115, 0], ["C", "2a", 0.0149, 0.312, 0.7613], ["C", "2a", 0.1188, 0.1523, 0.0781], ["C", "2a", 0.1334, 0.3504, 0.8379], ["C", "2a", 0.1832, 0.2707, -0.0044], ["C", "2a", 0.3962, 0.2039, 0.9884], ["C", "2a", 0.5245, 0.2342, 0.0752], ["C", "2a", 0.5753, 0.1392, 0.2235], ["C", "2a", 0.6006, 0.349, 0.0083], ["C", "2a", 0.6949, 0.1581, 0.3045], ["C", "2a", 0.7212, 0.3687, 0.0858], ["C", "2a", 0.769, 0.2726, 0.2342], ["C", "2a", 0.9481, 0.1951, 0.8429], ["H", "2a", 0.1599, 0.0914, 0.2012], ["H", "2a", 0.1867, 0.4409, 0.7763], ["H", "2a", 0.3255, 0.4437, 0.0541], ["H", "2a", 0.324, 0.2887, 0.2088], ["H", "2a", 0.3718, 0.0667, -0.0006], ["H", "2a", 0.3817, 0.2406, 0.85], ["H", "2a", 0.8551, 0.1661, 0.7834], ["H", "2a", 0.9487, 0.0227, 0.0628], ["H", "2a", 0.9756, 0.3734, 0.6381], ["N", "2a", 0.309, 0.3097, 0.0724], ["Br", "2a", 0.3444, 0.2827, 0.4979], ["F", "2a", 0.5081, 0.0226, 0.2897], ["F", "2a", 0.5597, 0.4414, 0.8638], ["F", "2a", 0.7389, 0.0664, 0.4491], ["F", "2a", 0.7913, 0.4805, 0.0183], ["F", "2a", 0.8841, 0.2908, 0.3092]], "relaxed_in": "r²SCAN+rVV10", "before_relaxation": {"source": "a measured one from the Crystallography Open Database", "space_group": "Pc", "cell": {"a": 11.548, "b": 7.79, "c": 7.749, "beta": 101.71}, "sites": [["C", "2a", 0, 0.1148, 0], ["C", "2a", 0.0049, 0.3211, 0.7756], ["C", "2a", 0.1156, 0.1513, 0.0774], ["C", "2a", 0.1209, 0.3585, 0.8513], ["C", "2a", 0.1756, 0.2732, 0.0011], ["C", "2a", 0.3832, 0.2055, 0.9972], ["C", "2a", 0.5098, 0.2346, 0.0858], ["C", "2a", 0.5624, 0.1393, 0.233], ["C", "2a", 0.5829, 0.3476, 0.0209], ["C", "2a", 0.6798, 0.1575, 0.3128], ["C", "2a", 0.7008, 0.3664, 0.0988], ["C", "2a", 0.7497, 0.271, 0.2456], ["C", "2a", 0.9442, 0.1991, 0.851], ["H", "2a", 0.1534, 0.0933, 0.1816], ["H", "2a", 0.1628, 0.4429, 0.8], ["H", "2a", 0.3116, 0.425, 0.0662], ["H", "2a", 0.3146, 0.294, 0.1962], ["H", "2a", 0.3635, 0.0826, 0.0061], ["H", "2a", 0.3728, 0.2347, 0.8706], ["H", "2a", 0.8641, 0.1737, 0.7999], ["H", "2a", 0.9583, 0.0298, 0.0508], ["H", "2a", 0.967, 0.3792, 0.6717], ["N", "2a", 0.2999, 0.3122, 0.0787], ["Br", "2a", 0.3324, 0.2833, 0.5036], ["F", "2a", 0.4978, 0.023, 0.2989], ["F", "2a", 0.5401, 0.4407, 0.8775], ["F", "2a", 0.7255, 0.0637, 0.4555], ["F", "2a", 0.7684, 0.4786, 0.0327], ["F", "2a", 0.864, 0.2877, 0.3199]]}}, "values": {"formation_energy_eV_per_atom": -0.389, "energy_above_hull_meV_per_atom": 313, "cohesive_energy_eV_per_atom": 4.94, "band_gap_eV": 4.01, "gap_is_direct": true, "least_direct_gap_eV": 4.01, "density_g_per_cm3": 1.8, "volume_Å3_per_atom": 11.28, "magnetic_order": "none", "covalent_groups_of_non_metals_per_formula_unit": {"C13H9F5N": 1}, "dimensions_of_bonding": 0, "is_polar": true, "nearest_neighbours_Å": {"H–N": 1.05, "C–H": 1.08, "C–F": 1.33, "C–C": 1.38, "H–Br": 2.16}, "neighbours": {"C1, C2, C3, C4 and C13": "1 H at 1.08 to 1.09 Å and 2 C at 1.39 Å (C–C–C 118 to 120°)", "C5": "2 C at 1.39 Å and 1 N at 1.46 Å", "C6": "2 H at 1.09 Å (109° apart), 1 C at 1.49 Å and 1 N at 1.51 Å (C–C–N 112°)", "C7": "3 C (2 at 1.39 and 1 at 1.49 Å)", "C8, C9, C10, C11 and C12": "1 F at 1.33 to 1.34 Å and 2 C at 1.38 to 1.39 Å", "H1, H2, H5, H6, H7, H8 and H9": "1 C at 1.08 to 1.09 Å", "H3 and H4": "1 N at 1.05 to 1.06 Å, facing 1 Br at 2.16 to 2.21 Å (N–H···Br 172 to 175°)", "N": "2 H at 1.05 and 1.06 Å (106° apart) and 2 C at 1.46 and 1.51 Å (C–N–C 112°)", "Br": "2 H at 2.16 and 2.21 Å (101° apart)", "F1, F2, F3, F4 and F5": "1 C at 1.33 to 1.34 Å"}, "lowest_mixture_of_other_formulas": [{"formula": "C", "share_of_atoms": 0.448}, {"formula": "HF", "space_group": "Cmc2_1", "share_of_atoms": 0.345, "formation_energy_eV_per_atom": -1.678, "structure_is_from": "our own calculations"}, {"formula": "NH4Br", "space_group": "P-43m", "share_of_atoms": 0.207, "formation_energy_eV_per_atom": -0.6, "structure_is_from": "the Materials Project"}], "energy_above_that_mixture_meV_per_atom": 313}, "measured": ["Measured at 123 K: a = 11.548 Å, b = 7.790 Å, c = 7.749 Å and β = 101.71° (Albrecht et al., CrystEngComm, 2010; COD 7212684). The relaxed volume is 4.1% smaller. In the measured cell, the relaxed fractional coordinates put every atom but H within 0.18 Å of its measured place, and every H within 0.34 Å. A measured place of H is often rough, above all where it was found with X-rays, which hardly see H and put it too near the atom that it is bonded to."], "notes_on_the_results": {"notes": ["DFT reaches this structure both by itself and after a learned potential has taken the relaxation's first steps. No distortion of lower symmetry was looked for, except any that an order of spins or orbitals brings, so the crystal may be unstable against one.", "The strongest bonds, judged by their lengths, form separate C₁₃H₉NF₅ groups and single Br atoms, and the shortest contact between those is H–Br at 2.16 Å. Between atoms other than H it is F–F at 2.72 Å.", "No moments survive from a start with parallel spins.", "The band gap is direct, at Γ. The valence bands are as high at the zone-boundary point k = (0.5, 0, 0), to within 0.01 eV. Here k is in the reciprocal axes of the conventional cell."]}, "run_times": {"relaxation_and_ground_state": ["The learned potential PET-MAD, first guess at the structure, which DFT may not use (58 atoms): 39 s on 4 vCPUs (AMD EPYC).", "r²SCAN+rVV10 single point, 2 runs (58 atoms, 18 k-points, spin-polarised): 23 to 40 s each on 16 vCPUs.", "r²SCAN+rVV10 relaxation, 4 runs (58 atoms): from 16 s (12 k-points, 6 steps) to 47 s (18 k-points, 14 steps) on 16 vCPUs, summing to 2.1 min.", "r²SCAN+rVV10 single point with band energies, 2 runs (58 atoms, 18 k-points): 20 s (bands at 21 k-points) and 34 s (bands at 68 k-points) on 16 vCPUs (AMD EPYC).", "Together these used 68 vCPU-minutes."]}}